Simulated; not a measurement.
{"formula": "Tl3Re2OBr10", "space_group": "I4/mmm", "property": "relaxed structure and formation energy", "method": {"name": "r²SCAN+rVV10", "program": "our DFT code", "known_error": "On compounds with a large volume per atom in our tests, it missed measured formation enthalpies by 0.06 eV per atom and volumes by 1.7% on average. Its competing phases and elements may have used any of our builds. Put on one zero, their energies agreed within 0.13 meV per atom in nine of ten, but about one magnetic run in fifty ended in another state."}, "notes": ["A learned potential took the relaxation's first steps, and DFT finished it. No distortion of lower symmetry was looked for, except any that an order of spins or orbitals brings, so the crystal may be unstable against one.", "The values with spin–orbit coupling rest on a further run, with no atom moved and the spins started along c. All the others leave it out. In our tests on six compounds, our DFT code and VASP differed by 0.01 eV per atom on average in the coupling's effect on the formation energy.", "The hull is built from a list of measured and predicted phases of these elements, in the same method. Most of those were relaxed by a learned potential and then loosely by DFT, which in a few left the potential's cell as it was.", "In our tests the cohesive energies of 22 transition metals missed by 0.4 eV per atom on average, and a compound carries its elements' errors in proportion.", "Without spin–orbit coupling, which lowers free atoms of Tl, Pb, Bi and Po, the cohesive energy is too high.", "A label such as Tl1 counts that element's sites, in the structure's order.", "Our list of phases has no other structure of this formula, so none was compared.", "Its gap is called direct or indirect in the zone of the magnetic cell, which is twice as large as the crystal's primitive cell and folds its bands.", "Without a U, the gap in r²SCAN+rVV10 of a compound with moments on an open d shell can be several times too narrow.", "The magnetic orders were compared without spin–orbit coupling, which is strong on Re, and can change which is lowest.", "r²SCAN+rVV10 can choose the wrong magnetic order, or give one to a crystal that really has none."], "caution": "Some of these results are doubtful; see the notes after them.", "values": {"formation_energy_eV_per_atom": -0.737, "energy_above_hull_meV_per_atom": 49, "cohesive_energy_eV_per_atom": 3.28, "band_gap_eV": 0.14, "gap_is_direct": false, "least_direct_gap_eV": 0.28, "density_g_per_cm3": 6.27, "volume_Å3_per_atom": 29.79, "magnetic_order": "antiferromagnetic", "kind_of_order_is_decided_in_this_method": true, "net_moment_μB_per_formula_unit": 0.0, "formation_energy_with_spin_orbit_eV_per_atom": -0.697, "band_gap_with_spin_orbit_eV": 0.12, "dimensions_of_bonding": 3, "is_polar": false, "nearest_neighbours_Å": {"Re–O": 1.84, "Re–Br": 2.5, "Tl–Br": 3.33}, "neighbours": {"Tl1": "8 Br at 3.33 Å [TlBr₈ cube]", "Tl2": "12 Br (8 at 3.57 and 4 at 3.67 Å) [TlBr₁₂ cuboctahedron]", "Re": "1 O at 1.84 Å and 5 Br (4 at 2.50 and 1 at 2.54 Å) [ReOBr₅ octahedron, angles 87 to 93°]", "O": "2 Re at 1.84 Å (180° apart)", "Br1": "1 Re at 2.54 Å and 4 Tl at 3.67 Å", "Br2": "1 Re at 2.50 Å and 3 Tl (1 at 3.33 and 2 at 3.57 Å)"}, "shortest_distances_of_other_pairs_Å": {"Re–Re": 3.68}, "lowest_mixture_of_other_formulas": [{"formula": "Tl2ReBr6", "space_group": "Fm-3m", "share_of_atoms": 0.844, "formation_energy_eV_per_atom": -0.724, "structure_is_from": "our own calculations"}, {"formula": "ReO2Br2", "space_group": "I4/mmm", "share_of_atoms": 0.156, "formation_energy_eV_per_atom": -1.123, "structure_is_from": "OQMD"}], "energy_above_that_mixture_meV_per_atom": 49}, "structure": {"cell": {"a": 7.331, "c": 17.737}, "sites": [["Tl", "2a", 0, 0, 0], ["Tl", "4d", 0, 0.5, 0.25], ["Re", "4e", 0, 0, 0.3963], ["O", "2b", 0, 0, 0.5], ["Br", "4e", 0, 0, 0.253], ["Br", "16m", 0.2412, 0.2412, 0.3886]], "relaxed_in": "r²SCAN+rVV10", "before_relaxation": {"source": "a calculated one, made by putting other elements into a structure from the Materials Project or the Crystallography Open Database and relaxing it with the learned potential PET-OMat", "space_group": "I4/mmm", "cell": {"a": 7.507, "c": 18.396}, "sites": [["Tl", "2a", 0, 0, 0], ["Tl", "4d", 0, 0.5, 0.25], ["Re", "4e", 0, 0, 0.3997], ["O", "2b", 0, 0, 0.5], ["Br", "4e", 0, 0, 0.2579], ["Br", "16m", 0.237, 0.237, 0.39]]}}, "notes_on_the_results": {"notes": ["Through its 8 Br, Tl1 shares edges with 8 Tl, and corners with 8 Re. Through its 12 Br, Tl2 shares faces with 4 Tl and 4 Re, edges with 4 Tl, and corners with 4 Tl. Through its 1 O and 5 Br, Re shares faces with 4 Tl, and corners with 4 Tl and 1 Re (Re–O–Re 180°).", "The formation energy is relative to hcp Tl, hcp Re, O₂ molecules and solid Br₂.", "A distortion to a lower symmetry shifts atoms by up to 0.05 Å, which is averaged out in the structure that is given. Before that averaging, half of Re has 1 O at 1.80 Å and half has 1 O at 1.87 Å.", "Spin–orbit coupling changes the gap by at most a third, and on average narrows the direct gaps by under a third of the least one, so the bands are taken not to be inverted by it. Its band edges weren't searched for again with spin–orbit coupling, so its gap with that may be too wide."]}, "run_times": {"relaxation_and_ground_state": ["The learned potential PET-MAD, first guess at the structure, which DFT may not use (16 atoms): 19 s on 4 vCPUs (AMD EPYC).", "Our DFT code, r²SCAN+rVV10 single point, 3 runs (16 atoms): from 18 s (3×3×3 k-mesh, spin-polarised) to 30 s (36 k-points, spin-polarised, light settings) on 4 vCPUs (Intel Xeon), summing to 69 s.", "Our DFT code, r²SCAN+rVV10 single point, 21 runs (spin-polarised): from 6 s (16 atoms, 75 k-points, light settings) to 72 s (32 atoms, 64 k-points) on 16 vCPUs, summing to 9.1 min.", "Our DFT code, r²SCAN+rVV10 relaxation, 15 runs (spin-polarised): from 16 s (16 atoms, 180 k-points, 2 steps) to 2.6 min (32 atoms, 108 k-points, 2 steps) on 16 vCPUs, summing to 15 min.", "Our DFT code, r²SCAN+rVV10 single point (32 atoms, 32 k-points, spin-polarised, light settings): 95 s on 16 vCPUs (Intel Xeon).", "Our DFT code, r²SCAN+rVV10 single point with band energies, 3 runs (32 atoms, spin-polarised): from 39 s (16 k-points, bands at 12 k-points) to 1.8 min (64 k-points, bands at 32 k-points) on 16 vCPUs (Intel Xeon), summing to 4.1 min.", "Our DFT code, r²SCAN+rVV10+SOC single point with band energies (32 atoms, 16 k-points, bands at 12 k-points): 1.9 min on 16 vCPUs (Intel Xeon).", "Together these used 8.6 vCPU-hours."]}}